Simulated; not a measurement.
{"formula": "MgPd2In2", "space_group": "P4/mbm", "property": "Bader charges", "method": {"name": "r²SCAN, with Bader's analysis of the density", "program": "our DFT code", "known_error": "In our tests on over 100 crystals, our DFT code's and VASP's mean charges of an element differed by 0.01 e in the median, and by about 0.3 e at most, in perchlorates, where our DFT code's match a calculation with all the electrons."}, "notes": ["A Bader charge is not an oxidation state: in a salt it's usually smaller, and in an alloy it also counts how the atoms share the space.", "Our own script averages the atoms' charges, and gives any maximum of the density on a bond between two like atoms of a non-metal or metalloid to those atoms.", "Electrons between the atoms, as in an electride, count as an atom's unless the density has a maximum there."], "values": {"mean_charges_e": {"Mg": 1.53, "Pd": -1.08, "In": 0.32}, "mean_basin_volumes_Å3": {"Mg": 7.2, "Pd": 22.7, "In": 20.2}}, "structure": {"cell": {"a": 7.321, "c": 3.474}, "sites": [["Mg", "2a", 0, 0, 0], ["Pd", "4g", 0.1449, 0.6449, 0], ["In", "4h", 0.3455, 0.8455, 0.5]], "relaxed_in": "r²SCAN", "starting_structure": "a calculated one from the Alexandria database"}, "ground_state": {"method": "r²SCAN", "program": "our DFT code", "energy_above_hull_meV_per_atom": 59, "magnetic_order": "none"}, "notes_on_the_results": {"notes": ["The remaining notes are on the crystal's structure and ground state.", "The crystal lies 59 meV per atom above another structure of this formula, one from Alexandria in space group P-3m1."]}, "run_times": {"this_property": ["Our DFT code, r²SCAN single point with Bader charges (10 atoms, 448 k-points): 18 s on 4 vCPUs (AMD EPYC)."]}}